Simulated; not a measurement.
{"formula": "Ag2GaAlO4", "space_group": "I-4", "property": "Seebeck coefficient against doping and temperature", "of": {"carriers": "holes"}, "method": {"name": "Boltzmann equation at a constant relaxation time, on r²SCAN's bands with spin–orbit coupling", "program": "The DFT code and BoltzTraP2 26.3.1", "known_error": "In our tests on 18 doped crystals with gaps under 1 eV in r²SCAN, it missed 76 measured coefficients by 24 μV/K in the median, and nine in ten by under 100."}, "notes": ["BoltzTraP2 interpolated the bands from 233 k-points that symmetry leaves distinct, and misses further points near the edges by about 1 meV.", "Each mass is that of one parabolic band with as many holes and the same conductivity or Seebeck coefficient. Those are of the holes alone, and count the undoped crystal's own among them.", "While one sign of carrier conducts, the coefficient depends on how the relaxation time changes with energy, and not on its length. The second set of values has scattering in proportion to the density of states, which in doped crystals missed measurements by more, nearly always falling short, and sometimes had the wrong sign.", "Doping only moves the Fermi level in the static crystal's bands, which is crude at 10²¹ per cm³. Phonon drag and polarons are left out, and whether the crystal can be so doped or so heated isn't calculated.", "The remaining notes are on the crystal's structure and ground state.", "r²SCAN puts Cu's and Ag's filled d levels too high, so such a compound's gap is typically 0.8 to 1.5 eV too narrow, and can close."], "caution": "Some of these results are doubtful; see the notes after them.", "structure": {"cell": {"a": 5.042, "c": 8.234}, "sites": [["Ag", "2a", 0, 0, 0], ["Ag", "2c", 0, 0.5, 0.25], ["Ga", "2b", 0, 0, 0.5], ["Al", "2d", 0, 0.5, 0.75], ["O", "8g", 0.1529, 0.2563, 0.6285]], "relaxed_in": "r²SCAN", "starting_structure": "a calculated one from the Alexandria database"}, "values": {"net_doping_per_cm3": [1e+18, 1e+19, 1e+20, 1e+21], "seebeck_coefficient_microvolt_per_K": {"300 K": [775, 576, 378, 184], "600 K": [690, 632, 435, 237], "900 K": [-358, 172, 455, 265]}, "seebeck_coefficient_with_scattering_by_density_of_states_microvolt_per_K": {"300 K": [730, 532, 335, 150], "600 K": [-719, 387, 402, 208], "900 K": [-402, -513, -147, 233]}, "seebeck_coefficient_by_axis_microvolt_per_K": {"a": {"300 K": [774, 576, 378, 183], "600 K": [728, 630, 433, 234], "900 K": [-322, 267, 454, 261]}, "c": {"300 K": [785, 588, 392, 214], "600 K": [69, 684, 502, 307], "900 K": [-439, -341, 474, 336]}}, "conductivity_over_relaxation_time_1e18_per_ohm_m_s": {"300 K": [0.0077, 0.077, 0.77, 7.3], "600 K": [0.0062, 0.056, 0.56, 5.3], "900 K": [0.13, 0.071, 0.42, 4.0]}, "conductivity_over_relaxation_time_by_axis_1e18_per_ohm_m_s": {"a": {"300 K": [0.011, 0.11, 1.1, 11], "600 K": [0.0087, 0.082, 0.81, 7.7], "900 K": [0.13, 0.09, 0.6, 5.7]}, "c": {"300 K": [0.00055, 0.0055, 0.054, 0.51], "600 K": [0.0011, 0.0057, 0.056, 0.57], "900 K": [0.12, 0.033, 0.061, 0.59]}}, "undoped_seebeck_coefficient_microvolt_per_K": {"600 K": -546, "900 K": -374}, "undoped_seebeck_coefficient_with_scattering_by_density_of_states_microvolt_per_K": {"600 K": -599, "900 K": -380}, "undoped_seebeck_coefficient_by_axis_microvolt_per_K": {"a": {"600 K": -504, "900 K": -351}, "c": {"600 K": -639, "900 K": -423}}, "undoped_conductivity_over_relaxation_time_1e18_per_ohm_m_s": {"600 K": 0.0071, "900 K": 0.16}, "undoped_conductivity_over_relaxation_time_by_axis_1e18_per_ohm_m_s": {"a": {"600 K": 0.0073, "900 K": 0.17}, "c": {"600 K": 0.0065, "900 K": 0.15}}, "undoped_carriers_of_each_sign_per_cm3": {"600 K": 7.7e+16, "900 K": 1.9e+18}, "fermi_level_below_the_valence_band_top_eV": {"300 K": [-0.17, -0.11, -0.05, 0.02], "600 K": [-0.4, -0.28, -0.16, -0.04], "900 K": [-0.58, -0.47, -0.29, -0.11]}, "conductivity_mass_in_electron_masses": {"300 K": [3.7, 3.7, 3.7, 3.9], "600 K": [5.0, 5.0, 5.0, 5.3], "900 K": [6.7, 6.7, 6.8, 7.1]}, "seebeck_mass_in_electron_masses": {"300 K": [8.8, 8.8, 8.8, 8.4], "600 K": [6.9, 6.9, 6.9, 6.6], "900 K": [5.7, 5.7, 5.7, 5.5]}, "highest_power_factor_over_relaxation_time_1e10_W_per_m_K2_s": {"300 K": 25, "600 K": 30, "900 K": 28}, "doping_at_that_power_factor_per_cm3": {"300 K": 1e+21, "600 K": 1e+21, "900 K": 1e+21}, "seebeck_coefficient_at_that_power_factor_microvolt_per_K": {"300 K": 184, "600 K": 237, "900 K": 265}, "gap_of_these_bands_eV": 0.8}, "ground_state": {"method": "r²SCAN", "program": "dft", "energy_above_hull_meV_per_atom": 90, "magnetic_order": "none"}, "notes_on_the_results": {"notes": ["The undoped crystal's own electrons and holes change the coefficient by 10 μV/K or more up to 10¹⁸ per cm³ at 600 K and up to 10¹⁹ at 900 K, and the second set's often at heavier doping and lower temperature too. Those values, of which some even have their sign reversed, hang on the gap, and on giving electrons and holes the same relaxation time. r²SCAN usually makes a gap too narrow. HSE06 gives these bands a gap of 1.95 eV.", "The bands have a gap of 0.80 eV, against a gap of 0.84 eV without spin–orbit coupling.", "Within 0.3 eV of their top, the valence bands have maxima at a point near k = (0.51, 0.02, 0.01) (4 valleys, in one spin–orbit branch), at the zone-boundary point k = (0.5, 0, 0.5) (2 valleys, in one spin–orbit branch, 0.02 eV lower), at a point near k = (0.08, 0.65, 0) (4 valleys, in one spin–orbit branch, 0.15 eV lower) and at a point near k = (0.15, 0.66, 0.01) (4 valleys, in one spin–orbit branch, 0.23 eV lower). Here k is in the reciprocal axes of the conventional cell. Valleys with a barrier of under 15 meV between them count as one. Where the coupling parts the spins, a valley that is named for a point may lie beside it.", "The undoped values hang on the gap, and the coefficient above all on the assumption that electrons and holes have the same relaxation time. At 600 K they hold only for a perfect crystal, since a real one's defects can outnumber so few carriers. At 300 K the gap is too wide for the sums to give them.", "The values without an axis are for grains of all orientations side by side. It can conduct under 5% as well along c as it does at best, so the coefficient there is of little use, and a few carriers of the other sign can set it.", "The highest power factor is sought among the dopings of 10¹⁷ to 10²¹ per cm³ that give the coefficient the carriers' own sign, and leave the Fermi level within 0.5 eV of the gap. At 300, 600 and 900 K it is still rising at one of those limits."]}, "run_times": {"this_property": ["r²SCAN+SOC single point with band energies, 3 runs (8 atoms, 6×6×6 k-mesh): from 14 s (bands at 21 k-points) to 34 s (bands at 185 k-points) on 16 vCPUs (Intel Xeon), summing to 64 s.", "BoltzTraP2, band interpolation and Boltzmann transport (8 atoms, 12 bands, 233 irreducible k-points): 13 s on 4 vCPUs (AMD EPYC).", "BoltzTraP2, band interpolation and search for valleys (8 atoms, 12 bands, 233 irreducible k-points): 5 s on 4 vCPUs (AMD EPYC).", "Together these used 18 vCPU-minutes."]}}